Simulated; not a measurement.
{"series": "Ions by the loss of NMe3 from MCl4(NMe3), in the gas", "what_changes": "the central atom, M", "about": "These values are gathered from the members' own records, and the series may have further members that aren't given here. A pair of members is compared in the methods that have both. The methods disagree on it if two put it in opposite orders, each by more than any stated margin, and it's otherwise too close to tell if one is within that margin. Signs are counted likewise. A percentage is null where the mean size is within the margin. Agreement between methods doesn't show that they're right.", "quantities": [{"quantity": "the threshold at 0 K of dissociative ionisation, in eV", "methods_and_checks": ["A threshold is the least energy that an electron has to bring for the parts at rest, with no barrier or resonance calculated, and a negative one means that the step gives out energy. Single points in PySCF, in a triple-zeta basis with diffuse functions (quadruple zeta for CCSD(T)), on ωB97X-D3(BJ) structures, with a shared spin–orbit shift and, unless the value is vertical, zero-point energy. A member may never have been made. Each ion has the lowest form that any start reached. Other isomers weren't searched for, and may lie lower. The check that follows covers only the members that are marked as within it. On 16 measured thresholds of dissociative ionisation (of halomethanes, three hydrides and three carbonyls), ωB97M-V is off by a mean of 0.25 eV (2.1%), which passes the limit of 3% that was set beforehand, as do its trends."], "members": [{"member": "e⁻ + TiCl4(NMe3) → TiCl4⁺ + NMe3 + 2 e⁻", "ωB97M-V": 12.04, "PBE0-D3(BJ)": 11.85, "r²SCAN-D4": 11.77, "B2GP-PLYP-D3(BJ)": 12.08}, {"member": "e⁻ + ZrCl4(NMe3) → ZrCl4⁺ + NMe3 + 2 e⁻", "ωB97M-V": 12.36, "PBE0-D3(BJ)": 12.1, "r²SCAN-D4": 12.02, "B2GP-PLYP-D3(BJ)": 12.43}, {"member": "e⁻ + HfCl4(NMe3) → HfCl4⁺ + NMe3 + 2 e⁻", "ωB97M-V": 12.52, "PBE0-D3(BJ)": 12.25, "r²SCAN-D4": 12.19, "B2GP-PLYP-D3(BJ)": 12.6}, {"member": "e⁻ + GeCl4(NMe3) → GeCl4⁺ + NMe3 + 2 e⁻", "ωB97M-V": 11.58, "PBE0-D3(BJ)": 11.38, "r²SCAN-D4": 11.32, "B2GP-PLYP-D3(BJ)": 11.63}, {"member": "e⁻ + SnCl4(NMe3) → SnCl4⁺ + NMe3 + 2 e⁻", "ωB97M-V": 12.07, "PBE0-D3(BJ)": 11.85, "r²SCAN-D4": 11.8, "B2GP-PLYP-D3(BJ)": 12.12}], "agreement": {"margin": 0.05, "all methods": {"on_each_member's_sign": {"agree": 5, "disagree": 0}, "on_each_pair's_order": {"agree": 9, "disagree": 0, "too_close_to_tell": 1}}, "PBE0-D3(BJ) against ωB97M-V": {"on_each_member's_sign": {"agree": 5, "disagree": 0}, "on_each_pair's_order": {"agree": 9, "disagree": 0, "too_close_to_tell": 1}, "mean_difference": -0.228, "mean_absolute_difference_as_percent_of_the_mean_size": 1.9, "mean_absolute_difference_in_changes_between_members_as_percent_of_their_mean_size": 10.0}, "r²SCAN-D4 against ωB97M-V": {"on_each_member's_sign": {"agree": 5, "disagree": 0}, "on_each_pair's_order": {"agree": 9, "disagree": 0, "too_close_to_tell": 1}, "mean_difference": -0.294, "mean_absolute_difference_as_percent_of_the_mean_size": 2.4, "mean_absolute_difference_in_changes_between_members_as_percent_of_their_mean_size": 10.0}, "B2GP-PLYP-D3(BJ) against ωB97M-V": {"on_each_member's_sign": {"agree": 5, "disagree": 0}, "on_each_pair's_order": {"agree": 9, "disagree": 0, "too_close_to_tell": 1}, "mean_difference": 0.058, "mean_absolute_difference_as_percent_of_the_mean_size": 0.5, "mean_absolute_difference_in_changes_between_members_as_percent_of_their_mean_size": 4.5}}}, {"quantity": "the threshold at 0 K of dissociative attachment, with the electron on what remains, in eV", "methods_and_checks": ["A threshold is the least energy that an electron has to bring for the parts at rest, with no barrier or resonance calculated, and a negative one means that the step gives out energy. Single points in PySCF, in a triple-zeta basis with diffuse functions (quadruple zeta for CCSD(T)), on ωB97X-D3(BJ) structures, with a shared spin–orbit shift and, unless the value is vertical, zero-point energy. A member may never have been made. Each ion has the lowest form that any start reached. Other isomers weren't searched for, and may lie lower. Thresholds of attachment aren't checked against measurements."], "members": [{"member": "e⁻ + TiCl4(NMe3) → TiCl4⁻ + NMe3", "ωB97M-V": -2.38, "PBE0-D3(BJ)": -2.13, "r²SCAN-D4": -1.78, "B2GP-PLYP-D3(BJ)": -1.84}, {"member": "e⁻ + ZrCl4(NMe3) → ZrCl4⁻ + NMe3", "ωB97M-V": -0.63, "PBE0-D3(BJ)": -0.59, "r²SCAN-D4": -0.57, "B2GP-PLYP-D3(BJ)": -0.39}, {"member": "e⁻ + HfCl4(NMe3) → HfCl4⁻ + NMe3", "ωB97M-V": -0.07, "PBE0-D3(BJ)": -0.1, "r²SCAN-D4": -0.13, "B2GP-PLYP-D3(BJ)": 0.12}, {"member": "e⁻ + GeCl4(NMe3) → GeCl4⁻ + NMe3", "ωB97M-V": -1.68, "PBE0-D3(BJ)": -1.74, "r²SCAN-D4": -1.83, "B2GP-PLYP-D3(BJ)": -1.55}, {"member": "e⁻ + SnCl4(NMe3) → SnCl4⁻ + NMe3", "ωB97M-V": -1.63, "PBE0-D3(BJ)": -1.72, "r²SCAN-D4": -1.79, "B2GP-PLYP-D3(BJ)": -1.58}], "agreement": {"margin": 0.05, "all methods": {"on_each_member's_sign": {"agree": 4, "disagree": 1}, "on_each_pair's_order": {"agree": 7, "disagree": 0, "too_close_to_tell": 3}}, "PBE0-D3(BJ) against ωB97M-V": {"on_each_member's_sign": {"agree": 5, "disagree": 0}, "on_each_pair's_order": {"agree": 9, "disagree": 0, "too_close_to_tell": 1}, "mean_difference": 0.022, "mean_absolute_difference_as_percent_of_the_mean_size": 7.4, "mean_absolute_difference_in_changes_between_members_as_percent_of_their_mean_size": 13.8}, "r²SCAN-D4 against ωB97M-V": {"on_each_member's_sign": {"agree": 5, "disagree": 0}, "on_each_pair's_order": {"agree": 7, "disagree": 0, "too_close_to_tell": 3}, "mean_difference": 0.058, "mean_absolute_difference_as_percent_of_the_mean_size": 16.1, "mean_absolute_difference_in_changes_between_members_as_percent_of_their_mean_size": 30.5}, "B2GP-PLYP-D3(BJ) against ωB97M-V": {"on_each_member's_sign": {"agree": 4, "disagree": 1}, "on_each_pair's_order": {"agree": 9, "disagree": 0, "too_close_to_tell": 1}, "mean_difference": 0.23, "mean_absolute_difference_as_percent_of_the_mean_size": 18.0, "mean_absolute_difference_in_changes_between_members_as_percent_of_their_mean_size": 19.2}}}]}